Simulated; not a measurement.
{"formula": "K2MnSe3", "space_group": "C2/c", "property": "magnetic ground state among collinear orders", "method": {"name": "r²SCAN+rVV10", "program": "dft", "known_error": "On metals of V to Ni other than oxides and halides in our tests, it told rightly whether a magnet has a net moment or is an antiferromagnet in 82 of 96, made strong magnets' net moments 14% too large on average, and gave moments to 13 of 22 that have no magnetic order. Its competing phases and elements may have used any of our builds. Put on one zero, their energies agreed within 0.13 meV per atom in nine of ten, but about one magnetic run in fifty ended in another state."}, "notes": ["The moments are spins alone, and a site's is that within a sphere whose radius is about 0.4 of its atom's shortest bond.", "A label such as Se1 counts that element's sites, in the structure's order.", "The polarisation is averaged over about 0.1 eV.", "In our tests, without rVV10, r²SCAN made most magnetic metals' net moments too large, a few by over half. A weak moment can be several times too large, and even a large one may not be real."], "caution": "Some of these results are doubtful; see the notes after them.", "structure": {"cell": {"a": 11.98, "b": 8.701, "c": 6.497, "beta": 93.27}, "sites": [["K", "8f", 0.151, 0.1645, 0.2137], ["Mn", "4e", 0, 0.5762, 0.25], ["Se", "4e", 0, 0.848, 0.25], ["Se", "8f", 0.1398, 0.4798, 0.5005]], "relaxed_in": "r²SCAN+rVV10", "starting_structure": "a calculated one from the Alexandria database"}, "values": {"magnetic_order": "ferromagnetic", "kind_of_order_is_decided_in_this_method": true, "net_moment_μB_per_formula_unit": 3.0, "magnetisation_T": 0.21, "site_moments_μB": {"Mn": 3.22, "Se1": -0.07, "Se2": -0.14}, "spin_polarisation_at_fermi_level_percent": 96, "whole_band_gap_of_the_insulating_spin_eV": 1.37, "list_of_orders": [{"order": "parallel spins", "energy_meV_per_magnetic_atom": 0}, {"order": "spins opposed in none of the Mn–Mn pairs at 3.51 Å, all at 7.30 Å and all at 7.40 Å", "energy_meV_per_magnetic_atom": 4.9}, {"order": "spins opposed in none of the Mn–Mn pairs at 3.51 Å, half at 7.30 Å and half at 7.40 Å", "energy_meV_per_magnetic_atom": 22}, {"order": "spins opposed in all of the Mn–Mn pairs at 3.51 Å, half at 7.30 Å and half at 7.40 Å", "energy_meV_per_magnetic_atom": 58}]}, "ground_state": {"method": "r²SCAN+rVV10", "program": "dft", "energy_above_hull_meV_per_atom": 83}, "notes_on_the_results": {"notes": ["By their coarse meshes of k-points, the list's energies can be several meV off.", "This is the lowest state found from ten collinear starts. The list's distances and energies, per Mn, are from rougher runs with fewer k-points, on the structure relaxed from parallel spins. With the full k-points, and relaxed only where that promised a gain, the best other state lies 4.3 meV per Mn higher. The list leaves out further states, from +64 up.", "It is a half-metal, with its gap in the minority spin.", "The ground state's bands, in r²SCAN+rVV10, touch or overlap only slightly, and that functional can close a real gap."]}}